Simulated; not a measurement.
{"formula": "Na2S", "space_group": "P6_3/mmc", "property": "lattice thermal conductivity", "of": {"temperature_K": 300}, "method": {"name": "harmonic phonons by finite displacements in r²SCAN", "program": "Our DFT code for the forces and phonopy 4.13 for the interpolation, with our own scripts for the force constants and sums", "known_error": "In our tests of r²SCAN, 11 of 136 crystals with a measured structure had an imaginary mode, and in 7 crystals whose lowest mode was at 20i to 73i cm⁻¹, VASP's lay within 9 cm⁻¹ of it."}, "notes": ["The remaining notes are on the crystal's structure and ground state.", "A real form can lie above another if it is made at high pressure or temperature. DFT can also misrank two forms, as r²SCAN puts rutile above anatase, and hcp Co above bcc.", "The gap in r²SCAN is typically 20 to 30% too narrow, by our tests."], "caution": "Some of these results are doubtful; see the notes after them.", "values": {"conductivity_W_per_m_K": null}, "structure": {"cell": {"a": 4.629, "c": 6.498}, "sites": [["Na", "2a", 0, 0, 0], ["Na", "2c", "1/3", "2/3", 0.25], ["S", "2d", "1/3", "2/3", 0.75]], "relaxed_in": "r²SCAN", "starting_structure": "a calculated one from the Materials Project"}, "ground_state": {"method": "r²SCAN", "program": "our DFT code", "energy_above_hull_meV_per_atom": 97, "magnetic_order": "none"}, "notes_on_the_results": {"notes": ["No conductivity was calculated, since the Boltzmann equation needs every phonon to be real.", "There are imaginary modes at 7 of the 8 wavevectors that were calculated. The lowest calculated mode is 90i cm⁻¹ at M. It has 99% of its kinetic energy on Na. Na moves furthest. So the crystal would distort at 0 K, unless zero-point motion prevents it. Heat can make such a structure stable, which harmonic phonons can't show.", "The remaining notes are on the crystal's structure and ground state.", "The crystal lies 97 meV per atom above another structure of this formula, a measured one (COD 4344366) in space group Fm-3m."]}, "run_times": {"this_property": ["Our DFT code, r²SCAN single point, 7 runs (6 atoms, 288 k-points): 7 to 21 s each on 4 vCPUs (Intel Xeon), summing to 2.2 min.", "Our DFT code, r²SCAN single point, 21 runs: from 6 s (12 atoms, 144 k-points) to 28 s (24 atoms, 72 k-points) on 16 vCPUs (Intel Xeon), summing to 5.9 min.", "Our DFT code, r²SCAN DFPT permittivity and Born charges with their ground state (6 atoms, 180 k-points, further k-points of its own for the field's response): 21 s on 4 vCPUs (Intel Xeon).", "phonopy, phonon spectrum and thermal properties from given force constants (6 atoms): 1 s on 4 vCPUs (AMD EPYC).", "phonopy, phonon density of states from given force constants (6 atoms): 1 s on 4 vCPUs (AMD EPYC).", "Together these used 1.7 vCPU-hours."]}}